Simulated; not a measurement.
{"formula": "La3Ni2Ga7", "space_group": "R-3m", "property": "plasma frequency and Fermi velocity", "method": {"name": "r²SCAN", "program": "The DFT code and BoltzTraP2 26.3.1", "known_error": "In our tests on 28 metals, its plasma frequencies missed the measured ones by 13% in the median and were mostly too high, most of all in the magnets Fe and FeSn, at 1.7 and 2.6 times the measured."}, "notes": ["BoltzTraP2 interpolated the bands from 290 irreducible k-points. The sums over the Fermi surface are at 300 K, without spin–orbit coupling. The plasma frequency is Drude's, unscreened. All electrons are taken to have one mean free path λ, which isn't calculated. Correlations that make electrons heavier are left out."], "structure": {"cell": {"a": 5.518, "c": 25.997}, "sites": [["La", "3a", 0, 0, 0], ["La", "6c", 0, 0, 0.1458], ["Ni", "6c", 0, 0, 0.3376], ["Ga", "3b", 0, 0, 0.5], ["Ga", "18h", 0.1617, 0.8383, 0.2594]], "relaxed_in": "r²SCAN", "starting_structure": "a calculated one from the Alexandria database"}, "values": {"plasma_frequency_eV": 4.07, "rms_fermi_velocity_1e5_m_per_s": 5.19, "resistivity_times_mean_free_path_1e-16_ohm_m2": 16.2, "lowest_plasma_frequency_eV": 3.83, "highest_plasma_frequency_eV": 4.19, "resistivity_times_mean_free_path_along_best_axis_1e-16_ohm_m2": 14.9, "resistivity_times_mean_free_path_along_worst_axis_1e-16_ohm_m2": 19.7}, "ground_state": {"method": "r²SCAN", "program": "dft", "energy_above_hull_meV_per_atom": 113, "magnetic_order": "none"}, "notes_on_the_results": {"notes": ["The plasma frequency is 4.19 eV in the ab plane and 3.83 along c, with a root mean square of 4.07. On their own k-mesh, these sums have 0.45 states per eV and atom at the Fermi level.", "The resistivity times λ is 14.9 × 10⁻¹⁶ Ω m² in the ab plane and 19.7 along c, with a harmonic mean of 16.2."]}, "run_times": {"this_property": ["r²SCAN single point with band energies (12 atoms, 196 k-points, bands at 48 k-points): 54 s on 4 vCPUs (Intel Xeon).", "r²SCAN single point with band energies, 4 runs (12 atoms, 196 k-points): from 17 s (bands at 98 k-points) to 53 s (bands at 320 k-points) on 16 vCPUs (Intel Xeon), summing to 2.4 min.", "BoltzTraP2, band interpolation and Boltzmann transport, 3 runs (12 atoms): from 4 s (6 bands, 48 irreducible k-points) to 6 s (7 bands, 290 irreducible k-points) on 4 vCPUs (AMD EPYC), summing to 15 s.", "Together these used 43 vCPU-minutes."]}}